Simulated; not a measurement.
{"formula": "Zr2V2SnSi", "space_group": "P4mm", "property": "Bader charges", "method": {"name": "r²SCAN, with Bader's analysis of the density", "program": "our DFT code", "known_error": "In our tests on over 100 crystals, our DFT code's and VASP's mean charges of an element differed by 0.01 e in the median, and by about 0.3 e at most, in perchlorates, where our DFT code's match a calculation with all the electrons."}, "notes": ["Sites are numbered by element in the order of the structure's list, and are given only where an element's atoms differ by 0.05 e or more.", "A Bader charge is not an oxidation state: in a salt it's usually smaller, and in an alloy it also counts how the atoms share the space.", "Our own script averages the atoms' charges, and gives any maximum of the density on a bond between two like atoms of a non-metal or metalloid to those atoms.", "Electrons between the atoms, as in an electride, count as an atom's unless the density has a maximum there.", "The values leave out spin–orbit coupling."], "caution": "The crystal's structure or ground state is in some doubt; see the notes after the results.", "values": {"mean_charges_e": {"Zr": 1.25, "V": 0.51, "Sn": -1.63, "Si": -1.89}, "charges_of_unlike_sites_e": {"Zr1": 1.31, "Zr2": 1.19}, "mean_basin_volumes_Å3": {"Zr": 16.3, "V": 13.3, "Sn": 27.0, "Si": 22.6}}, "structure": {"cell": {"a": 3.793, "c": 7.563}, "sites": [["Zr", "1a", 0, 0, 0], ["Zr", "1b", 0.5, 0.5, 0.2665], ["V", "2c", 0.5, 0, 0.6657], ["Sn", "1a", 0, 0, 0.4015], ["Si", "1b", 0.5, 0.5, 0.898]], "relaxed_in": "r²SCAN", "starting_structure": "a calculated one from the Open Quantum Materials Database"}, "ground_state": {"method": "r²SCAN", "program": "our DFT code", "energy_above_hull_meV_per_atom": 70, "magnetic_order": "antiferromagnetic"}, "notes_on_the_results": {"notes": ["The remaining notes are on the crystal's structure and ground state.", "Only some starts reach its moments, and DFT often gives such a metal moments that the real one lacks, so this one's may not be real."]}, "run_times": {"this_property": ["Our DFT code, r²SCAN single point with Bader charges (12 atoms, 392 k-points, spin-polarised): 41 s on 16 vCPUs (AMD EPYC)."]}}